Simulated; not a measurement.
{"formula": "ErSc2In3Se6", "space_group": "C2/m", "property": "refractive index and optical absorption", "method": {"name": "r²SCAN+rVV10 by independent particles, moved to HSE06's gap, without excitons, local fields, phonons or spin–orbit coupling", "program": "our DFT code", "known_error": "We have no test with 4f electrons held in the core, and in our tests on 54 other crystals with direct gaps over 1.2 eV, it missed the refractive index measured below the gap by 3% on average."}, "notes": ["The 4f electrons of Er are held in the core, so every transition from or to them is missing, and the real crystal can absorb light below these onsets.", "Spin–orbit coupling, which is left out, may lower the onsets.", "The onsets share the error of HSE06's gap. In our tests on six semiconductors with 4f electrons in the core, HSE06's gap was narrower than the measured one, mostly an edge of absorption, by 0.35 eV on average and by up to 0.6.", "Coordinates of k are in the reciprocal axes of the conventional cell.", "The remaining notes are on the crystal's structure and ground state.", "Er is calculated as trivalent, with its 4f electrons held in the core, so their moment and levels are left out. Its PAW file is pslibrary's, regenerated with an added f projector that was set by agreement with VASP."], "caution": "Some of these results are doubtful; see the notes after them.", "structure": {"cell": {"a": 6.847, "b": 11.845, "c": 7.963, "beta": 106.6}, "sites": [["Er", "2a", 0, 0, 0], ["Sc", "4g", 0, 0.3332, 0], ["In", "2d", 0, 0.5, 0.5], ["In", "4h", 0, 0.1633, 0.5], ["Se", "4i", 0.2769, 0, 0.7997], ["Se", "8j", 0.2395, 0.1718, 0.2041]], "relaxed_in": "r²SCAN+rVV10", "starting_structure": "a calculated one from the Alexandria database"}, "values": {"refractive_index_at_long_wavelengths": 3.12, "electronic_permittivity": 9.72, "refractive_index_at_589_nm": 3.8, "refractive_index_at_589_nm_by_polarisation": {"along a": 3.6, "along b": 3.61, "perpendicular to the ab plane": 4.18}, "birefringence_at_long_wavelengths": 0.262, "birefringence_at_589_nm": 0.575, "abbe_number": null, "onset_of_direct_absorption_at_1_per_μm_eV": 1.75, "onset_above_band_gap_eV": 1.07, "onset_of_direct_absorption_at_10_per_μm_eV": 2.28, "direct_absorption_at_589_nm_per_μm": 6.0, "efficiency_of_an_ideal_solar_cell_0.5_μm_thick_by_direct_absorption_percent": 8.2}, "ground_state": {"method": "r²SCAN+rVV10", "program": "our DFT code", "energy_above_hull_meV_per_atom": 39, "magnetic_order_without_4f_moments": "none"}, "notes_on_the_results": {"notes": ["Every transition is moved up by 0.31 eV, which makes the least direct gap 1.22 eV, as in HSE06. The band gap in HSE06 is 0.68 eV, and without phonons nothing is absorbed between the two.", "The transition across r²SCAN+rVV10's least direct gap, at the zone-boundary point k = (0, 0, 0.5), is forbidden or nearly so: its Kane energy 2|p|²/m is under 0.01 eV. The first transition at that point whose mean Kane energy is 1 eV or more lies 1.32 eV higher.", "Direct absorption that is under 1 per μm, but can still matter in a thick piece, begins at the least direct gap of 1.22 eV.", "Some polarisation reaches 1 per μm at 1.61 eV, and at 1.96 eV all of them do, a spread of 0.34 eV. The first polarisation lies perpendicular to the ab plane and the last along b, 90° apart.", "Up to 8 eV, the mean ε₂, smoothed by 0.1 eV, has peaks of 16 at 3.5 eV and 19 at 4.4 eV.", "Light of 589 nm lies above the direct gap, so the index there is the real part of a complex one, which we haven't tested and which can change fast with the wavelength. The mean index rises by 0.2722 from 656 to 486 nm, for an Abbe number of 10.3, which doesn't count, since the crystal absorbs at or near those wavelengths.", "Sunlight (AM1.5G) offers 61.0 mA/cm² above the band gap of 0.68 eV, of which a film 500 nm thick on a mirror, with no reflection at its front, absorbs 23.2 by direct transitions. With only the radiative loss of a perfect absorber with that gap, a film's efficiency would be 8.2%. With so indirect a gap a real film also absorbs with a phonon's help, as silicon does, and could be far more efficient.", "The remaining notes are on the crystal's structure and ground state.", "In r²SCAN+rVV10, a gap as narrow as this crystal's is often half the real one, or less."]}, "run_times": {"this_property": ["Our DFT code, HSE06 single point with band energies (12 atoms, 48 k-points, bands at 4 k-points): 3.0 min on 16 vCPUs (AMD EPYC).", "Our DFT code, r²SCAN+rVV10 single point with independent-particle optics (12 atoms, 100 k-points, 156 bands, k·p interpolation between the k-points): 69 s on 4 vCPUs (AMD EPYC).", "Our DFT code, r²SCAN+rVV10 single point with independent-particle optics (12 atoms, 100 k-points, 1 k-point for the optics, 34 empty bands): 15 s on 16 vCPUs (AMD EPYC).", "Together these used 57 vCPU-minutes."]}}